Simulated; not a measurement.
{"formula": "Ba3AgRu2O9", "space_group": "P-3m1", "property": "Bader charges", "method": {"name": "r²SCAN, with Bader's analysis of the density", "program": "our DFT code", "known_error": "In our tests on over 100 crystals, our DFT code's and VASP's mean charges of an element differed by 0.01 e in the median, and by about 0.3 e at most, in perchlorates, where our DFT code's match a calculation with all the electrons."}, "notes": ["Sites are numbered by element in the order of the structure's list, and are given only where an element's atoms differ by 0.05 e or more.", "A Bader charge is not an oxidation state: in a salt it's usually smaller, and in an alloy it also counts how the atoms share the space.", "Our own script averages the atoms' charges, and gives any maximum of the density on a bond between two like atoms of a non-metal or metalloid to those atoms.", "Electrons between the atoms, as in an electride, count as an atom's unless the density has a maximum there.", "The remaining notes are on the crystal's structure and ground state.", "Without a U, r²SCAN can turn an insulating oxide or halide with moments into a metal.", "r²SCAN can give a metal moments that are too large, or that the real one lacks, and can choose the wrong order."], "caution": "The crystal's structure or ground state is in some doubt; see the notes after the results.", "structure": {"cell": {"a": 5.784, "c": 7.256}, "sites": [["Ag", "1a", 0, 0, 0], ["Ba", "1b", 0, 0, 0.5], ["Ba", "2d", "1/3", "2/3", 0.1732], ["Ru", "2d", "1/3", "2/3", 0.6647], ["O", "3f", 0.5, 0, 0.5], ["O", "6i", 0.1772, 0.8228, 0.8047]], "relaxed_in": "r²SCAN", "starting_structure": "a calculated one from the Alexandria database"}, "values": {"mean_charges_e": {"Ag": 0.9, "Ba": 1.61, "Ru": 2.09, "O": -1.1}, "charges_of_unlike_sites_e": {"O1": -1.17, "O2": -1.07}, "mean_basin_volumes_Å3": {"Ag": 14.3, "Ba": 22.0, "Ru": 9.7, "O": 12.3}}, "ground_state": {"method": "r²SCAN", "program": "our DFT code", "energy_above_hull_meV_per_atom": 6, "magnetic_order": "antiferromagnetic"}, "notes_on_the_results": {"notes": ["The remaining notes are on the crystal's structure and ground state.", "The ground state's Fermi level lies about 0.2 eV below a gap of about 1.0 eV, with 2 holes between them for every 30 atoms.", "The ground state leaves out spin–orbit coupling, which is strong on Ru, and can change or remove the moments, and with them the order and any gap."]}, "run_times": {"this_property": ["Our DFT code, r²SCAN single point with Bader charges (30 atoms, 243 k-points, spin-polarised): 37 s on 16 vCPUs (AMD EPYC)."]}}